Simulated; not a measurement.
{"material": "amorphous Al₄₂Si₃₃Sr₂₅ oxide", "family": "silicate glasses and oxynitrides", "design": {"base": "Al", "second": "Si", "second_percent": 33, "third": "Sr", "third_percent": 25, "fourth": null, "fourth_percent": 0, "nitrogen": 0}, "nominal_atomic_percent": {"Al": 16.54, "O": 60.63, "Si": 12.99, "Sr": 9.84}, "method": "One cell of this glass, which learned potentials quenched from the melt and DFT then relaxed. One cell's values scatter about the glass's. Springs kept the hot anions from pairing. So fast a quench leaves more disorder than a real glass has, and the composition may really crystallise or unmix. VASP then calculated the cells in r²SCAN+rVV10 at one k-point, without spin. A cell counts as relaxed if no force is over 0.15 eV/Å. A learned potential proposes how the ions follow a strain or a field, and directions in which it slides are pinned. That can leave one cell's modulus a fifth too high. The moduli are Voigt's averages, an upper bound. Neighbours are counted within 1.32 times the cation's usual distance to its three nearest anions, and their means are over the cations. The mean bond length averages each kind of bond's median. The formation energy is from the elements' crystals and molecules, whose runs had their own cutoff and k-meshes, with no correction. The electrons' responses are plain r²SCAN's. The spectrum is of independent electrons on a finer mesh, with the empty bands raised by HSE06's shift. Tauc's line is fitted where α is 30,000 to 200,000 per cm, and no gap is given where it ends well below the cells' lowest transitions. The index is at 633 nm, from ε∞ in a finite field, with that spectrum's dispersion.", "check_against_measurements": {"summary": "Against measurements on dense films and bulk glasses of oxides and oxynitrides, this method's mean error, and its root-mean-square error in a change, were: density 1% low and 5% (45 cases); Young's modulus 18% low and 21% (29 cases); index 1% high and 3% (34 cases); dielectric constant κ 3% low and 37% (76 cases); Tauc gap 13% low and 23% (31 cases, and 1 with no value). Over amorphous materials of all sorts, they were 1% high and 2% for 50 bond lengths, and 1% high and 13% for 53 coordination numbers. No formation energy or thermal conductivity was compared.", "properties": {"density": {"bar": "met", "least_change_taken_as_resolved": "12%"}, "Young's modulus": {"bar": "missed, with an error in a change of 21% (23% among films), against a bar of 11% and 64% for predicting no change", "least_change_taken_as_resolved": "26%"}, "refractive index": {"bar": "missed, with an error in a change of 4.1% among films, against a bar of 3.5% and 19% for predicting no change", "least_change_taken_as_resolved": "7%"}, "dielectric constant κ": {"bar": "missed, with an error in a change of 37% (45% among films), against a bar of 15% and 90% for predicting no change", "least_change_taken_as_resolved": "45%"}, "Tauc gap": {"bar": "missed, with an error in a change of 23%, against a bar of 9% and 39% for predicting no change", "least_change_taken_as_resolved": "26%"}, "mean bond length": {"bar": "missed, with an error in a change of 2.7% among films, against a bar of 2% and 22% for predicting no change", "least_change_taken_as_resolved": "4%"}, "mean coordination number": {"bar": "missed, with an error in a change of 13% (15% among films), against a bar of 10% and 69% for predicting no change", "least_change_taken_as_resolved": "17%"}}}, "atoms_in_the_cell": {"Al": 16, "O": 60, "Si": 13, "Sr": 10}, "density_g_per_cm3": 3.137, "youngs_modulus_gpa": 78.392, "mean_coordination": 4.692, "mean_bond_length_angstrom": 2.035, "formation_energy_ev_per_atom": -3.208, "static_dielectric_constant": 8.076, "refractive_index": 1.601, "tauc_gap_ev": 6.164, "bulk_modulus_gpa": 46.112, "shear_modulus_gpa": 32.216, "electronic_dielectric_constant": 2.525, "hse06_gap_between_levels_at_gamma_ev": 5.356, "failures": [], "structure_from_the_learned_potential": {"cubic_cell_side_angstrom": 11.2, "positions_angstrom": {"Al": [[2.183, 4.264, 4.045], [4.39, 10.894, 3.588], [6.617, 10.83, 5.602], [10.93, 2.278, 1.473], [2.66, 3.692, 0.974], [5.024, 1.176, 10.104], [5.103, 6.388, 0.506], [6.948, 4.883, 9.785], [6.725, 6.949, 4.383], [2.617, 0.889, 0.888], [9.29, 8.519, 1.687], [0.994, 6.099, 1.658], [4.219, 8.643, 5.469], [10.596, 4.578, 3.59], [10.86, 8.377, 6.267], [8.636, 2.766, 7.144]], "O": [[9.094, 5.265, 4.286], [2.54, 9.093, 9.187], [2.227, 6.396, 8.683], [5.708, 9.379, 6.176], [5.642, 9.958, 2.68], [10.605, 9.322, 0.789], [5.309, 1.584, 8.415], [0.715, 10.001, 3.04], [10.01, 2.47, 0.007], [9.149, 4.43, 6.755], [1.517, 2.308, 1.056], [7.354, 6.402, 5.903], [7.455, 8.126, 3.396], [10.659, 0.572, 1.775], [2.63, 2.694, 4.746], [2.622, 4.39, 10.557], [8.663, 7.265, 0.621], [6.157, 7.78, 0.375], [6.982, 2.628, 6.544], [7.759, 10.612, 4.243], [0.687, 8.074, 7.669], [3.343, 1.301, 10.553], [3.439, 9.811, 4.529], [10.647, 5.417, 2.041], [2.005, 3.68, 7.195], [7.186, 6.606, 9.533], [1.478, 7.498, 2.554], [1.556, 10.701, 0.511], [3.617, 0.37, 2.167], [4.946, 7.334, 4.518], [2.639, 1.204, 7.116], [1.976, 4.667, 2.25], [4.267, 3.272, 1.49], [5.981, 4.839, 0.194], [9.759, 6.975, 6.401], [9.857, 10.98, 8.738], [0.788, 8.242, 5.011], [6.084, 4.141, 8.513], [10.426, 2.901, 3.034], [8.69, 2.456, 8.873], [8.166, 9.91, 1.714], [4.478, 3.141, 6.525], [5.498, 10.717, 10.16], [3.733, 5.038, 4.228], [9.577, 1.379, 6.481], [7.709, 10.836, 7.053], [10.136, 8.14, 3.154], [3.347, 8.12, 6.893], [4.22, 6.55, 1.988], [10.067, 9.951, 6.308], [3.886, 6.751, 10.56], [0.689, 4.835, 4.713], [10.87, 3.95, 9.181], [6.118, 2.196, 11.002], [1.274, 6.528, 11.171], [6.827, 3.15, 2.15], [6.192, 5.563, 3.413], [8.477, 4.442, 10.488], [5.378, 0.611, 4.796], [8.084, 8.985, 9.892]], "Si": [[0.513, 8.388, 3.457], [2.875, 2.613, 6.376], [9.572, 3.375, 9.915], [9.331, 11.114, 7.234], [2.289, 7.95, 8.083], [0.318, 10.437, 1.521], [2.491, 5.999, 10.256], [5.718, 2.893, 7.559], [5.799, 3.264, 0.959], [8.846, 5.727, 5.82], [7.551, 7.718, 10.706], [7.193, 9.693, 2.998], [4.623, 6.09, 3.454]], "Sr": [[4.012, 10.66, 7.814], [0.392, 5.279, 7.261], [0.11, 9.303, 9.742], [10.123, 0.488, 4.192], [1.549, 2.399, 9.143], [8.005, 0.157, 10.502], [5.474, 2.984, 4.232], [7.434, 8.293, 7.622], [8.275, 5.084, 1.779], [4.208, 9.379, 0.458]]}}, "structure_relaxed_by_dft": {"cubic_cell_side_angstrom": 11.17, "positions_angstrom": {"Al": [[2.174, 4.256, 4.032], [4.371, 10.879, 3.568], [6.589, 10.822, 5.598], [10.898, 2.264, 1.465], [2.653, 3.683, 0.968], [5.021, 1.159, 10.071], [5.105, 6.374, 0.504], [6.929, 4.874, 9.751], [6.708, 6.93, 4.361], [2.61, 0.885, 0.872], [9.271, 8.478, 1.722], [0.997, 6.094, 1.655], [4.192, 8.632, 5.445], [10.56, 4.57, 3.581], [10.831, 8.358, 6.253], [8.608, 2.761, 7.119]], "O": [[9.054, 5.252, 4.271], [2.523, 9.063, 9.185], [2.233, 6.364, 8.644], [5.676, 9.373, 6.163], [5.626, 9.939, 2.668], [10.596, 9.259, 0.816], [5.297, 1.568, 8.386], [0.741, 9.981, 3.047], [9.967, 2.454, 0.011], [9.111, 4.425, 6.745], [1.508, 2.301, 1.037], [7.319, 6.394, 5.892], [7.452, 8.105, 3.379], [10.635, 0.559, 1.76], [2.637, 2.686, 4.712], [2.622, 4.366, 10.518], [8.644, 7.238, 0.64], [6.147, 7.775, 0.379], [6.958, 2.62, 6.507], [7.731, 10.587, 4.245], [0.665, 8.045, 7.668], [3.336, 1.289, 10.508], [3.413, 9.785, 4.486], [10.619, 5.426, 2.043], [1.98, 3.649, 7.166], [7.169, 6.598, 9.512], [1.494, 7.479, 2.559], [1.563, 10.66, 0.503], [3.615, 0.39, 2.15], [4.935, 7.332, 4.496], [2.622, 1.175, 7.078], [1.969, 4.656, 2.242], [4.257, 3.268, 1.489], [5.975, 4.819, 0.198], [9.73, 6.963, 6.38], [9.847, 10.975, 8.725], [0.829, 8.215, 5.03], [6.055, 4.132, 8.485], [10.395, 2.897, 3.02], [8.647, 2.447, 8.847], [8.163, 9.888, 1.713], [4.453, 3.128, 6.504], [5.479, 10.665, 10.127], [3.713, 5.041, 4.225], [9.558, 1.384, 6.46], [7.681, 10.825, 7.046], [10.125, 8.137, 3.198], [3.324, 8.11, 6.872], [4.199, 6.543, 1.968], [10.028, 9.922, 6.294], [3.903, 6.719, 10.509], [0.681, 4.824, 4.701], [10.846, 3.926, 9.154], [6.105, 2.182, 10.969], [1.291, 6.518, 11.142], [6.822, 3.121, 2.149], [6.167, 5.552, 3.386], [8.459, 4.44, 10.454], [5.354, 0.624, 4.78], [8.099, 8.968, 9.871]], "Si": [[0.543, 8.375, 3.477], [2.862, 2.591, 6.346], [9.54, 3.359, 9.886], [9.306, 11.094, 7.221], [2.272, 7.927, 8.068], [0.33, 10.394, 1.524], [2.5, 5.975, 10.218], [5.698, 2.88, 7.53], [5.79, 3.25, 0.957], [8.812, 5.718, 5.806], [7.546, 7.706, 10.688], [7.176, 9.676, 2.988], [4.597, 6.089, 3.439]], "Sr": [[4.005, 10.614, 7.819], [0.387, 5.267, 7.247], [0.082, 9.274, 9.73], [10.085, 0.482, 4.177], [1.537, 2.367, 9.109], [8.001, 0.167, 10.506], [5.458, 2.993, 4.214], [7.403, 8.288, 7.61], [8.263, 5.051, 1.762], [4.171, 9.336, 0.459]]}}, "run_times": ["melt and quench on the learned potential PET-MAD-S 1.6 (with VASP's single points, to correct its pressure), 6 runs (97 to 104 atoms): 6,345 to 15,349 s each on 4 vCPUs (AMD EPYC).", "r²SCAN+rVV10 relaxation in VASP, 6 runs (97 to 104 atoms): 353 to 984 s each on 16 vCPUs (AMD EPYC, Intel Xeon).", "r²SCAN response to a field in VASP, 4 runs (99 to 104 atoms): 650 to 1,963 s each on 16 vCPUs (AMD EPYC, Intel Xeon).", "r²SCAN+rVV10 force constants in VASP, 4 runs (99 to 104 atoms): 605 to 729 s each on 16 vCPUs (AMD EPYC, Intel Xeon).", "r²SCAN+rVV10 elastic constants in VASP, 6 runs (97 to 104 atoms): 835 to 1,084 s each on 16 vCPUs (AMD EPYC, Intel Xeon).", "HSE06 levels in VASP, 4 runs (99 to 104 atoms): 130 to 241 s each on 16 vCPUs (AMD EPYC, Intel Xeon).", "r²SCAN optical spectrum in VASP, 4 runs (99 to 104 atoms): 412 to 779 s each on 16 vCPUs (AMD EPYC, Intel Xeon)."]}